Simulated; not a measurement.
{"formula": "RbCuMnCl5", "space_group": "C2/c", "property": "band gap", "method": {"name": "HSE06, without phonons or spin–orbit coupling", "program": "dft", "known_error": "In our tests on 44 magnetic insulators of 3d metals, HSE06 missed the measured gap, mostly an edge of absorption, by 0.7 eV on average, and was usually too wide."}, "notes": ["The least direct gap is taken within one spin.", "HSE06's band edges were sought on its k-mesh, at points where the ground state's bands lie at or near their edges, and where its own levels pointed to a narrower gap. So a place that symmetry doesn't fix is usually taken from those bands, and is only rough.", "HSE06 can hold up moments and open a false gap in a compound that is really a metal, as many with one d electron or a mixed valence are.", "Coordinates of k are in the reciprocal axes of the conventional cell.", "The remaining notes are on the crystal's structure and ground state.", "r²SCAN binds monovalent Cu in halides too weakly against divalent Cu and the metal, by 0.3 to 0.5 eV for each Cu atom in our tests against measurement. So it makes the real CuCl, CuBr and CuI unstable, and halides with less Cu too stable.", "r²SCAN+U+rVV10 can choose the wrong magnetic order, or give one to a crystal that really has none."], "values": {"band_gap_eV": 1.23, "gap_type": "indirect", "valence_top_at": "zone-boundary point k = (0.5, 0.5, 0)", "conduction_bottom_at": "near k = (0.08, 1, −0.42)", "least_direct_gap_eV": 1.32, "least_direct_gap_at": "zone-boundary point k = (0.5, 0.5, 0)", "sizes_of_the_largest_moments_within_atomic_spheres_μB": {"Mn": 4.41, "Cu": 0.66}}, "structure": {"cell": {"a": 7.916, "b": 11.921, "c": 9.158, "beta": 109.88}, "sites": [["Rb", "4e", 0, 0.3358, 0.25], ["Cu", "4e", 0, 0.6771, 0.25], ["Mn", "4a", 0, 0, 0], ["Cl", "4e", 0, 0.0671, 0.25], ["Cl", "8f", 0.0762, 0.2028, 0.5919], ["Cl", "8f", 0.1698, 0.4402, 0.9367]], "relaxed_in": "r²SCAN+U+rVV10 (U = 1.7 eV on Mn)", "starting_structure": "a calculated one from the Alexandria database"}, "ground_state": {"method": "r²SCAN+U+rVV10", "program": "dft", "energy_above_hull_meV_per_atom": 60, "band_gap_eV": 0.13, "magnetic_order": "ferrimagnetic"}, "notes_on_the_results": {"notes": ["Both edges belong to the majority spin."]}, "run_times": {"this_property": ["HSE06 single point with band energies, 2 runs (16 atoms, 3×3×3 k-mesh, bands at 8 k-points, spin-polarised): 92 s to 2.4 min each on 16 vCPUs (Intel Xeon)."]}}